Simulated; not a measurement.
{"formula": "Ba2BiMgO6", "space_group": "Fm-3m", "property": "plasma frequency and Fermi velocity", "method": {"name": "r²SCAN", "program": "The DFT code and BoltzTraP2 26.3.1", "known_error": "In our tests on 28 metals, its plasma frequencies missed the measured ones by 13% in the median and were mostly too high, most of all in the magnets Fe and FeSn, at 1.7 and 2.6 times the measured."}, "notes": ["BoltzTraP2 interpolated the bands from 56 irreducible k-points. The sums over the Fermi surface are at 300 K, without spin–orbit coupling. The plasma frequency is Drude's, unscreened. All electrons are taken to have one mean free path λ, which isn't calculated. Correlations that make electrons heavier are left out.", "These are the figures of the magnetic order that is given, and can change much with that order.", "The remaining notes are on the crystal's structure and ground state.", "r²SCAN can give a metal moments that are too large, or that the real one lacks, and can choose the wrong order."], "caution": "The crystal's structure or ground state is in some doubt; see the notes after the results.", "structure": {"cell": {"a": 8.344}, "sites": [["Ba", "8c", 0.25, 0.25, 0.25], ["Bi", "4a", 0, 0, 0], ["Mg", "4b", 0.5, 0.5, 0.5], ["O", "24e", 0.2503, 0, 0]], "relaxed_in": "r²SCAN", "starting_structure": "a calculated one from the Open Quantum Materials Database"}, "values": {"plasma_frequency_eV": 1.47, "rms_fermi_velocity_1e5_m_per_s": 1.39, "resistivity_times_mean_free_path_1e-16_ohm_m2": 36.0, "spin_polarisation_of_current_percent": -100}, "ground_state": {"method": "r²SCAN", "program": "dft", "energy_above_hull_meV_per_atom": 69, "magnetic_order": "ferromagnetic"}, "notes_on_the_results": {"notes": ["The mean plasma frequency is 0.01 eV for the majority spin and 1.47 eV for the minority spin, which add in squares. In these sums the two spins have 0.00 and 0.63 states per eV and atom. With one relaxation time, the current's spin polarisation is 100%, in favour of the minority spin.", "The remaining notes are on the crystal's structure and ground state.", "The crystal's carriers and moments are those of holes in its anions' p bands. A functional without exact exchange spreads such holes too far, and so can a hybrid on the same symmetric structure. A real crystal would probably trap them, on single anions or in bonds between two, and not be a magnetic metal."]}, "run_times": {"this_property": ["r²SCAN single point with band energies (10 atoms, 9×9×9 k-mesh, bands at 29 k-points, spin-polarised): 21 s on 4 vCPUs (AMD EPYC).", "r²SCAN single point with band energies, 2 runs (10 atoms, 9×9×9 k-mesh, spin-polarised): 10 s (bands at 56 k-points) and 17 s (bands at 320 k-points) on 16 vCPUs (AMD EPYC).", "BoltzTraP2, band interpolation and Boltzmann transport, 2 runs (10 atoms): 5 s (9 bands, 29 irreducible k-points) and 5 s (10 bands, 56 irreducible k-points) on 4 vCPUs (AMD EPYC).", "Together these used 9.3 vCPU-minutes."]}}